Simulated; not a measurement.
{"material": "amorphous Zr₀.₇Nb₀.₃O₂.₁₅ on SiGe₃", "family": "amorphous insulators on silicon, germanium and other cubic channels", "design": {"channel": "SiGe3", "host": "Zr", "guest": "Nb", "share": 0.3, "nitrogen": 0}, "what": "one cell of amorphous Zr₀.₇Nb₀.₃O₂.₁₅", "formula": "Nb10Zr23O71", "method": "Quenched from the melt with the learned potential PET-MAD, which also gave the vibrations, and relaxed with its cell in r²SCAN (our DFT code). The gap with vibrations is from one snapshot, so its difference from the gap at rest is noisy. A gap is at Γ. It passes over one filled level for every 20 anions, and up to as many empty ones that are spread over fewer than ten atoms. The optical permittivity is from r²SCAN in VASP.", "check_against_measurements": {"summary": "This method failed its check, against internal photoemission from one group on 12 channels and photoemission from seven groups on silicon. Between channels, a change in the insulator's conduction edge over the channel's valence edge was 0.68 eV off (root mean square), where 0.5 was allowed and predicting no change gives 0.70. A change of insulator was 0.69 eV off for electrons, against 0.64, and 0.87 for holes, against 0.92. Without silica, both were about twice as far off as predicting no change. Against internal photoemission, the conduction edges of insulators other than silica lay 0.5 eV too low on silicon, on average, and 0.5 eV too high on germanium. Barriers for holes were 0.7 eV too high on average, and Al₂O₃'s and HfO₂'s on silicon 0.9 to 2.3 eV too high. Nine of the alloy channels weren't compared, SiGe among them. The channel's gap, which the barrier for electrons subtracts, is unchecked, as are the density, the permittivity and the bonds.", "properties": {}}, "caveats": ["By our own rule, a cell is partly crystallised if its cations' strongest Bragg peak is over half a perfect crystal's. Glassy ones have 0.15 to 0.4 of it, and some lie between.", "The hybrid's gaps of these glasses can miss those of real films by about 2 eV either way. Silica's is 9.9 eV against a measured 8.9 (Afanas'ev and Stesmans, 2000)."], "quench_ps": 14.4, "partly_crystallised": false, "density_g_cm3": 5.115, "optical_permittivity_zz": 4.599, "gap_ev": {"r2scan": 4.0, "hse06": 4.548, "dielectric_dependent_pbe0": 5.014, "dielectric_dependent_pbe0_with_vibrations": 4.797}, "cations": {"Nb": {"anions_around": 5.9, "median_bond_angstrom": 1.99}, "Zr": {"anions_around": 6.652, "median_bond_angstrom": 2.122}}, "largest_force_left_ev_angstrom": 0.015, "structure_from_learned_potential": {"lattice_angstrom": [[11.138, 0.0, 0.0], [0.0, 11.138, 0.0], [0.0, 0.0, 11.138]], "sites_fractional": [["O", 0.0337, 0.1839, 0.9802], ["Nb", 0.0408, 0.874, 0.6479], ["Zr", 0.7795, 0.4664, 0.3029], ["Zr", 0.473, 0.4049, 0.1263], ["O", 0.2174, 0.3738, 0.8745], ["O", 0.9553, 0.6472, 0.0839], ["O", 0.3371, 0.0649, 0.3434], ["Zr", 0.5482, 0.301, 0.4], ["Nb", 0.2052, 0.2165, 0.947], ["Zr", 0.7408, 0.506, 0.6072], ["O", 0.0879, 0.2237, 0.7769], ["O", 0.8242, 0.2042, 0.8218], ["Zr", 0.2783, 0.1962, 0.2333], ["Zr", 0.2009, 0.5184, 0.2634], ["O", 0.7658, 0.6935, 0.6081], ["O", 0.0567, 0.4692, 0.3854], ["O", 0.6459, 0.5975, 0.7625], ["O", 0.3658, 0.5435, 0.7432], ["Zr", 0.5076, 0.8877, 0.6261], ["O", 0.8241, 0.4288, 0.1246], ["Zr", 0.7145, 0.0475, 0.2205], ["Nb", 0.9561, 0.1137, 0.8177], ["O", 0.8769, 0.0424, 0.4404], ["O", 0.427, 0.7234, 0.5631], ["O", 0.6055, 0.4036, 0.9845], ["O", 0.2228, 0.3427, 0.3237], ["O", 0.8561, 0.5659, 0.4495], ["O", 0.4321, 0.7654, 0.3047], ["O", 0.4397, 0.4383, 0.491], ["Zr", 0.4338, 0.617, 0.4086], ["O", 0.2769, 0.088, 0.8758], ["O", 0.6375, 0.8522, 0.4988], ["Zr", 0.2921, 0.7004, 0.6841], ["O", 0.9424, 0.8525, 0.1452], ["O", 0.0878, 0.6837, 0.2951], ["O", 0.9038, 0.0633, 0.2118], ["O", 0.4004, 0.8285, 0.7639], ["Zr", 0.1168, 0.7728, 0.1277], ["O", 0.7764, 0.7008, 0.9394], ["O", 0.4207, 0.5169, 0.9814], ["O", 0.7196, 0.1814, 0.1008], ["O", 0.6252, 0.6106, 0.4413], ["Zr", 0.3296, 0.3606, 0.6156], ["O", 0.9259, 0.7888, 0.4618], ["O", 0.107, 0.9437, 0.4911], ["O", 0.6636, 0.8724, 0.7772], ["Nb", 0.7655, 0.7397, 0.7798], ["O", 0.2399, 0.7126, 0.8629], ["O", 0.5234, 0.0413, 0.733], ["Nb", 0.2439, 0.0554, 0.4786], ["O", 0.3874, 0.5176, 0.2415], ["O", 0.4659, 0.9438, 0.9775], ["Zr", 0.0407, 0.4038, 0.7589], ["O", 0.1182, 0.1467, 0.3477], ["O", 0.9812, 0.2651, 0.5484], ["O", 0.3249, 0.2951, 0.0685], ["O", 0.6701, 0.1659, 0.3609], ["O", 0.2408, 0.2083, 0.5509], ["O", 0.3114, 0.8224, 0.0853], ["Zr", 0.9648, 0.9284, 0.3341], ["O", 0.7081, 0.16, 0.623], ["O", 0.9256, 0.7902, 0.7486], ["O", 0.7707, 0.8692, 0.2971], ["O", 0.9545, 0.02, 0.6745], ["O", 0.196, 0.1117, 0.0989], ["Zr", 0.749, 0.2961, 0.9734], ["Zr", 0.0252, 0.025, 0.082], ["Zr", 0.2492, 0.549, 0.9319], ["Zr", 0.786, 0.7618, 0.1143], ["O", 0.8982, 0.302, 0.333], ["O", 0.6114, 0.1799, 0.886], ["Nb", 0.7445, 0.7391, 0.4292], ["O", 0.1202, 0.9266, 0.2335], ["O", 0.4517, 0.2619, 0.253], ["Nb", 0.4706, 0.8412, 0.1602], ["O", 0.1224, 0.8931, 0.9871], ["Nb", 0.5719, 0.2049, 0.7069], ["O", 0.5409, 0.9831, 0.2138], ["O", 0.2057, 0.6078, 0.0982], ["O", 0.0822, 0.4152, 0.1357], ["Nb", 0.0524, 0.2966, 0.4023], ["O", 0.2537, 0.5962, 0.4277], ["O", 0.7704, 0.6471, 0.2592], ["Zr", 0.0374, 0.633, 0.4593], ["O", 0.0635, 0.5353, 0.8899], ["O", 0.6107, 0.4216, 0.259], ["O", 0.1689, 0.9025, 0.7397], ["O", 0.1679, 0.441, 0.6356], ["O", 0.919, 0.9968, 0.9287], ["O", 0.7177, 0.9369, 0.0531], ["Zr", 0.2925, 0.8974, 0.9103], ["O", 0.1199, 0.7105, 0.6057], ["O", 0.59, 0.7424, 0.1095], ["O", 0.7122, 0.3745, 0.4707], ["Zr", 0.5262, 0.4753, 0.8278], ["Zr", 0.8132, 0.1943, 0.4831], ["Nb", 0.9684, 0.4864, 0.0405], ["O", 0.3605, 0.9691, 0.5592], ["O", 0.4338, 0.3207, 0.7615], ["O", 0.9004, 0.3887, 0.9129], ["O", 0.8984, 0.4784, 0.6752], ["O", 0.6503, 0.3751, 0.7219], ["O", 0.4824, 0.2239, 0.5572], ["Zr", 0.6171, 0.9996, 0.915]]}, "structure_after_r2scan": {"lattice_angstrom": [[11.19, 0.006, -0.1], [0.006, 11.393, -0.006], [-0.1, -0.006, 10.602]], "sites_fractional": [["O", 0.0614, 0.2345, 0.0293], ["Nb", 0.031, 0.8876, 0.6518], ["Zr", 0.7953, 0.466, 0.289], ["Zr", 0.478, 0.4215, 0.1284], ["O", 0.2099, 0.3823, 0.8497], ["O", 0.9477, 0.5191, 0.1902], ["O", 0.3265, 0.0931, 0.335], ["Zr", 0.5642, 0.3008, 0.4058], ["Nb", 0.2197, 0.2263, 0.9337], ["Zr", 0.7451, 0.5102, 0.6084], ["O", 0.0857, 0.2062, 0.7948], ["O", 0.7511, 0.131, 0.8028], ["Zr", 0.2716, 0.2347, 0.2329], ["Zr", 0.2042, 0.5263, 0.2911], ["O", 0.7883, 0.6918, 0.616], ["O", 0.0645, 0.4777, 0.408], ["O", 0.6435, 0.5969, 0.7567], ["O", 0.3609, 0.5379, 0.7242], ["Zr", 0.5029, 0.8893, 0.6244], ["O", 0.8271, 0.3501, 0.097], ["Zr", 0.7243, 0.0464, 0.2163], ["Nb", 0.9253, 0.1319, 0.7881], ["O", 0.8484, 0.0468, 0.4028], ["O", 0.4389, 0.7292, 0.5668], ["O", 0.6033, 0.4125, 0.9847], ["O", 0.2537, 0.3568, 0.3949], ["O", 0.8534, 0.5739, 0.4413], ["O", 0.4471, 0.762, 0.3022], ["O", 0.4827, 0.4469, 0.4934], ["Zr", 0.4559, 0.617, 0.4163], ["O", 0.2919, 0.0989, 0.8615], ["O", 0.6416, 0.8499, 0.501], ["Zr", 0.2896, 0.6915, 0.6694], ["O", 0.9572, 0.7951, 0.1587], ["O", 0.1199, 0.6905, 0.3288], ["O", 0.9111, 0.0403, 0.1816], ["O", 0.3804, 0.831, 0.764], ["Zr", 0.1377, 0.7826, 0.1405], ["O", 0.8001, 0.6826, 0.9407], ["O", 0.4143, 0.5307, 0.9765], ["O", 0.6971, 0.1421, 0.0537], ["O", 0.6333, 0.6152, 0.4662], ["Zr", 0.3303, 0.3861, 0.583], ["O", 0.9201, 0.7943, 0.4626], ["O", 0.0916, 0.9561, 0.485], ["O", 0.647, 0.8631, 0.7832], ["Nb", 0.762, 0.745, 0.7837], ["O", 0.2147, 0.6858, 0.8479], ["O", 0.5313, 0.0473, 0.7167], ["Nb", 0.2361, 0.0612, 0.4731], ["O", 0.384, 0.5278, 0.2509], ["O", 0.4691, 0.955, 0.9766], ["Zr", 0.0308, 0.3846, 0.758], ["O", 0.1142, 0.1778, 0.346], ["O", 0.9632, 0.2618, 0.5861], ["O", 0.3265, 0.3169, 0.0524], ["O", 0.6915, 0.1979, 0.3153], ["O", 0.2123, 0.1976, 0.564], ["O", 0.3175, 0.8242, 0.0819], ["Zr", 0.9606, 0.9246, 0.3284], ["O", 0.6649, 0.1969, 0.5611], ["O", 0.9134, 0.822, 0.7618], ["O", 0.7713, 0.8652, 0.2872], ["O", 0.9309, 0.0299, 0.6486], ["O", 0.2314, 0.1146, 0.0912], ["Zr", 0.7225, 0.282, 0.9383], ["Zr", 0.0581, 0.0469, 0.082], ["Zr", 0.2377, 0.5427, 0.9402], ["Zr", 0.7784, 0.7653, 0.11], ["O", 0.9225, 0.3151, 0.3521], ["O", 0.5572, 0.1987, 0.8833], ["Nb", 0.7455, 0.7416, 0.4261], ["O", 0.1212, 0.9396, 0.2382], ["O", 0.4476, 0.2838, 0.2546], ["Nb", 0.4794, 0.8455, 0.1543], ["O", 0.1272, 0.9022, 0.9931], ["Nb", 0.5533, 0.2132, 0.6969], ["O", 0.5567, 0.978, 0.2222], ["O", 0.1884, 0.6083, 0.11], ["O", 0.1398, 0.3825, 0.1887], ["Nb", 0.0784, 0.3105, 0.4531], ["O", 0.2835, 0.5775, 0.4851], ["O", 0.7464, 0.6484, 0.256], ["Zr", 0.022, 0.6356, 0.4762], ["O", 0.0349, 0.4802, 0.9391], ["O", 0.6186, 0.434, 0.2525], ["O", 0.1549, 0.9283, 0.7469], ["O", 0.1457, 0.4065, 0.6118], ["O", 0.9499, 0.0398, 0.9215], ["O", 0.7293, 0.9242, 0.0383], ["Zr", 0.2976, 0.9194, 0.9062], ["O", 0.1105, 0.7276, 0.6129], ["O", 0.586, 0.7449, 0.0886], ["O", 0.7305, 0.3862, 0.4634], ["Zr", 0.5212, 0.4801, 0.8221], ["Zr", 0.8212, 0.2044, 0.4664], ["Nb", 0.99, 0.3973, 0.0838], ["O", 0.3543, 0.9673, 0.5477], ["O", 0.4313, 0.3339, 0.7452], ["O", 0.886, 0.3013, 0.8464], ["O", 0.9116, 0.4967, 0.6758], ["O", 0.6574, 0.3671, 0.7397], ["O", 0.4472, 0.2343, 0.542], ["Zr", 0.6231, 0.0217, 0.9124]]}, "run_times": ["r²SCAN and HSE06 on the channel's crystal in our DFT code (8 atoms): 227 s on 16 vCPUs (AMD EPYC).", "melt, quench and vibrations of the glass with PET-MAD, 6 runs (104 atoms): 1,535 to 2,185 s each on 4 vCPUs (AMD EPYC).", "r²SCAN relaxation of the glass in our DFT code, 6 runs (104 atoms): 171 to 678 s each on 16 vCPUs (AMD EPYC, Intel Xeon).", "levels of the glass in our DFT code, once with HSE06 and twice with dielectric-dependent PBE0, 6 runs (104 atoms): 225 to 460 s each on 16 vCPUs (AMD EPYC, Intel Xeon).", "melt and quench of the insulator on the channel with PET-MAD, 10 runs (230 atoms): 650 to 1,394 s each on 16 vCPUs (AMD EPYC, Intel Xeon).", "r²SCAN relaxation of the stack in our DFT code, 10 runs (230 atoms): 234 to 613 s each on 16 vCPUs (AMD EPYC, Intel Xeon)."]}